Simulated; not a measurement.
{"step": "CHCHC* → CCHC* + H*", "face": "Ni(111)", "about": "Part of a network of reactions for the thermal atomic layer deposition of Ni on itself. The slab was cut from the crystal at rev-vdW-DF2's lattice (a = 3.497 Å), and is 6.1 Å thick, with its lowest 50% of atoms held. It's a magnet in rev-vdW-DF2, with up to 0.7 μB on an atom, and the learned potentials that proposed its structures take no spin. In rev-vdW-DF2's tests of this slab with Cl, CO and an adatom, a finer k-mesh than the energies' moved an energy of adsorption by up to 0.01 eV (0.8%), a wider cell (where the site was the same) by 0.007 eV (0.4%), and more held layers by 0.01 eV (0.6%), where the percentages are of those energies' mean size. r²SCAN+rVV10 makes the clean slab a stronger magnet than rev-vdW-DF2 does (0.81 μB an atom against 0.65), and can stand apart on it: counted from CH₄ and H₂, it puts a C atom 0.48 eV higher, against at most 0.13 on the pure metals without spin.", "method": "Plane-wave PAW DFT in our DFT code. rev-vdW-DF2 made the structures and vibrations, from starts that learned potentials proposed, and r²SCAN+rVV10, optB88-vdW and RPBE are single points on those structures. optB88-vdW is close kin to rev-vdW-DF2, so their agreement shows little, and RPBE has no dispersion, so it binds large fragments too weakly. A star marks what is adsorbed. Each fragment is alone in its cell on a clean face, where a film that grows is crowded and rough. Energies are electronic, with no zero-point energy unless they say so. The slab is Ni64, with its lowest 32 atoms held, in a cell of 0.85 nm² by 22.5 Å, with a dipole correction. Its k-mesh is 2×2 shifted for structures and 3×3 shifted for energies, which are extrapolated from a Gaussian smearing of 0.2 eV. Each energy had a search for lower electronic states. rev-vdW-DF2's also tested for a magnet, and the other methods have spin only where it found one. Wavenumbers are with the slab held still, so by the reduced mass the stretch of a bond to one of its atoms is too low, by up to about half where that atom is much the lighter. Reactants and products are each at their lowest found, and apart, from runs that aren't among those timed here. Atoms count as bonded within 1.22 times the sum of their covalent radii plus 0.1 Å, and hollows of different stacking aren't told apart.", "search": "The learned potential PET-MAD began 18 scans and 40 guesses with the bonds half made, and refined the lowest, which it also tried at 24 other places. Another learned potential climbed from 32 copies of the lowest tops. DFT tried 1 of the lowest paths, and a lower one may exist. Moves between sites and conformers are taken to be faster than the step. One calculator jumped between all these structures, which is the likely cause of any warning on its trajectory's energy.", "known_errors": ["Against 15 barriers of small molecules on Ru, Rh, Ir and NiAl, derived from measurements (three are those of functionals that match molecular beams, one of them RPBE), the mean absolute error was 0.41 eV (46% of the mean size) in rev-vdW-DF2, 0.50 (55%) in r²SCAN+rVV10, 0.35 (39%) in optB88-vdW and 0.16 (18%) in RPBE. On average rev-vdW-DF2 put the 7 from the gas 0.56 eV (77%) too low, the 5 splittings on the surface 0.29 eV (31%) too low and the 3 recombinations 0.28 eV (22%) too high. In rev-vdW-DF2, 29 differences between them of over 0.2 eV (0.87 on average) were 58% off, and 86% had the right sign. So rev-vdW-DF2 missed our pass mark (0.2 eV and 25%, with differences under 50% off and 85% right in sign). RPBE met it. Trends between faces are barely tested. No measured case had a halogen, a precursor or a large ligand, or was on Mo or a silicide.", "A random 162 steps were searched again on PET-MAD alone, about three times as hard and from another seed. In rev-vdW-DF2 its top was over 0.1 eV lower (about 14% of a typical barrier) in 24, and that much higher in 11. Only 10 of the lower ones were converged saddles that lead to the products, and those were at most 0.5 eV lower.", "As a test of the program alone, VASP made r²SCAN+rVV10 single points on the same structures for 1099 steps of smaller fragments without spin. Its barriers differed from our DFT code's by a mean 0.004 eV (0.6% of their mean size), and by at most 0.03."], "outcome": "The top is a saddle that was converged on DFT's forces, with a negative curvature along its mode. DFT relaxations from its two sides gave the structures before and after it. Those could stop at 0.05 eV/Å, so either may be a shelf and no true minimum.", "top_above_the_reactants_eV": {"rev-vdW-DF2": 0.79, "r²SCAN+rVV10": 0.82, "optB88-vdW": 0.84, "RPBE": 0.87, "range": "0.08 eV, 10% of their mean size (0.05 eV without RPBE)"}, "reaction_energy_eV": {"rev-vdW-DF2": 0.14, "r²SCAN+rVV10": 0.15, "optB88-vdW": 0.19, "RPBE": 0.21, "range": "0.07 eV, 41% of their mean size (0.05 eV without RPBE)", "signs": "agree"}, "rates": {"about": "By transition-state theory, at kT/h over the highest in free energy of the top and the two sides, with no tunnelling, diffusion or count of equivalent paths. Where two fragments meet, a constant is per site, and is to be multiplied by both coverages. The adsorbate's atoms vibrate harmonically on a rigid slab, with imaginary modes and those under 50 cm⁻¹ raised to that, which understates the entropy of what is loosely bound.", "°C": [200, 300, 400], "forward": {"rev-vdW-DF2_zero_point_change_to_the_top_eV": -0.13, "rev-vdW-DF2_prefactor_over_the_top_at_300_°C_per_s": "9.3e+12", "log10_rate_constant_per_s": {"rev-vdW-DF2": [6.0, 7.2, 8.2], "r²SCAN+rVV10": [5.6, 7.0, 7.9], "optB88-vdW": [5.3, 6.7, 7.7], "RPBE": [5.0, 6.5, 7.5], "range": [1.0, 0.7, 0.7], "range_without_RPBE": [0.7, 0.5, 0.5]}}, "backward": {"rev-vdW-DF2_zero_point_change_to_the_top_eV": -0.04, "rev-vdW-DF2_prefactor_over_the_top_at_300_°C_per_s": "1.6e+13", "log10_rate_constant_per_s": {"rev-vdW-DF2": [6.6, 7.8, 8.7], "r²SCAN+rVV10": [6.4, 7.7, 8.6], "optB88-vdW": [6.5, 7.8, 8.6], "RPBE": [6.4, 7.7, 8.6], "range": [0.2, 0.1, 0.1], "range_without_RPBE": [0.2, 0.1, 0.1]}}}, "in_rev-vdW-DF2": {"apart": {"CHCHC*": "C to 3 Ni (×2); C to 1 Ni", "CCHC*": "C to 3 Ni (×2); C to 1 Ni", "H*": "H to 3 Ni"}, "along_the_path": {"before": {"eV_against_the_top_on_the_structures_mesh": -0.79, "parting_C4–H5_Å": 1.11, "bonded": "C to 3 Ni (×2); C to 1 Ni"}, "top": {"eV_against_the_top_on_the_structures_mesh": 0.0, "parting_C4–H5_Å": 1.79, "bonded": "C to 3 Ni (×2); C to 1 Ni; H to 1 Ni"}, "after": {"eV_against_the_top_on_the_structures_mesh": -0.68, "parting_C4–H5_Å": 3.06, "bonded": "C to 3 Ni (×2); C to 1 Ni; H to 3 Ni"}}, "at_the_top": {"bonds_to_the_slab_Å": {"C1–Ni(s)": [1.83, 1.86, 1.94], "C2–Ni(s)": [2.06], "C4–Ni(s)": [1.84, 1.85, 1.95], "H5–Ni(s)": [1.49]}, "own_bonds_Å": {"C1–C2": 1.43, "C2–H3": 1.1, "C2–C4": 1.43}, "bader_charge_e": -0.8, "bader_charges_e": {"C1": -0.42, "C2": -0.05, "H3": 0.08, "C4": -0.38, "H5": -0.04}, "work_function_eV": {"clean": 5.33, "with_it": 4.99}, "d_band_centre_of_the_bonded_atoms_when_clean_eV": -1.46, "moment_of_the_cell_μB": {"clean": 41.45, "with_it": 38.81}, "largest_move_of_a_slab_atom_Å": 0.21, "wavenumbers_cm-1": "730i 259 281 330 427 445 490 507 618 808 1075 1190 1201 1857 3033", "structure_Å": "C1 0.00 0.00 1.24; C2 -0.94 0.81 1.96; H3 -1.55 0.45 2.80; C4 -1.19 2.01 1.23; H5 -2.77 2.71 1.67; Ni(s) 1.27 0.61 0.07; Ni(s) 0.01 -1.52 0.17; Ni(s) -1.35 0.55 -0.04; Ni(s) 0.00 2.80 0.05; Ni(s) -2.51 2.80 0.20"}}, "run_times": ["a search for a fragment's poses with the learned potential PET-MAD (69 atoms): 273 s on 16 vCPUs (AMD EPYC).", "a search for a step's saddles with the learned potential PET-MAD (69 atoms): 565 s on 16 vCPUs (Intel Xeon).", "rev-vdW-DF2 search for a saddle and its ends in our DFT code, with the learned potential PET-MAD choosing the steps (69 atoms): 870 s on 16 vCPUs (Intel Xeon).", "rev-vdW-DF2 relaxation of a slab in our DFT code (64 atoms): 78 s on 16 vCPUs (AMD EPYC).", "rev-vdW-DF2 single point on a slab in our DFT code, with a search for lower electronic states, 3 runs (64 to 69 atoms): 134 to 168 s each on 16 vCPUs (AMD EPYC, Intel Xeon).", "r²SCAN+rVV10 single point on a slab in our DFT code, with a search for lower electronic states, 2 runs (64 to 69 atoms): 485 to 550 s each on 16 vCPUs (Intel Xeon).", "optB88-vdW single point on a slab in our DFT code, with a search for lower electronic states, 2 runs (64 to 69 atoms): 158 to 192 s each on 16 vCPUs (AMD EPYC).", "RPBE single point on a slab in our DFT code, with a search for lower electronic states, 2 runs (64 to 69 atoms): 138 to 316 s each on 16 vCPUs (AMD EPYC, Intel Xeon).", "searches for saddles and their ends with a learned potential, and not DFT (69 atoms): 24 s on one shared H100.", "rev-vdW-DF2 force constants of an adsorbate by finite differences in our DFT code (69 atoms): 1,726 s on 16 vCPUs (Intel Xeon)."]}